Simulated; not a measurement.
{"formula": "Sc4Au3Al", "space_group": "R-3m", "property": "relaxed structure and formation energy", "method": {"name": "r²SCAN", "program": "our DFT code", "known_error": "On alloys and other crystals with few anions or none in our tests, it missed measured formation enthalpies by 0.05 eV per atom and volumes by 1.5% on average. Its competing phases and elements may have used any of our builds. Put on one zero, their energies agreed within 0.13 meV per atom in nine of ten, but about one magnetic run in fifty ended in another state."}, "notes": ["A learned potential took the relaxation's first steps, and DFT finished it. No distortion of lower symmetry was looked for, except any that an order of spins or orbitals brings, so the crystal may be unstable against one.", "The values with spin–orbit coupling rest on a further run, with no atom moved. All the others leave it out. In our tests on six compounds, our DFT code and VASP differed by 0.01 eV per atom on average in the coupling's effect on the formation energy.", "The hull is built from a list of measured and predicted phases of these elements, in the same method. Most of those were relaxed by a learned potential and then loosely by DFT, which in a few left the potential's cell as it was.", "In our tests the cohesive energies of 22 transition metals missed by 0.4 eV per atom on average, and a compound carries its elements' errors in proportion.", "The states at the Fermi level are averaged over about 0.1 eV.", "A label such as Sc1 counts that element's sites, in the structure's order.", "The formation energy is relative to hcp Sc (ferromagnetic in r²SCAN, unlike the real metal; the moments lower that metal by about 40 meV per Sc atom), fcc Au and fcc Al.", "Our list of phases has no other structure of this formula, so none was compared."], "values": {"formation_energy_eV_per_atom": -0.767, "energy_above_hull_meV_per_atom": 25, "cohesive_energy_eV_per_atom": 4.51, "band_gap_eV": 0.0, "states_at_fermi_level_per_eV_per_atom": 0.56, "unenhanced_sommerfeld_coefficient_mJ_per_K2_per_mol_of_atoms": 1.32, "density_g_per_cm3": 8.51, "volume_Å3_per_atom": 19.45, "magnetic_order": "none", "formation_energy_with_spin_orbit_eV_per_atom": -0.795, "band_gap_with_spin_orbit_eV": 0.0, "states_at_fermi_level_with_spin_orbit_per_eV_per_atom": 0.54, "dimensions_of_bonding": 3, "is_polar": false, "nearest_neighbours_Å": {"Sc–Au": 2.78, "Sc–Al": 2.96}, "neighbours": {"Sc1": "5 Au (1 at 2.78, 3 at 2.82 and 1 at 2.85 Å), 3 Al at 2.96 Å and 6 Sc (3 at 3.35 and 3 at 3.52 Å)", "Sc2": "7 Au (3 at 2.91, 3 at 3.05 and 1 at 3.20 Å), 1 Al at 3.00 Å and 6 Sc (3 at 3.34 and 3 at 3.35 Å)", "Au1": "8 Sc (2 at 2.85 and 6 at 2.91 Å) [cube]", "Au2": "8 Sc at 2.78 to 3.20 Å and 3 Al at 3.23 Å", "Al": "8 Sc (6 at 2.96 and 2 at 3.00 Å) and 6 Au at 3.23 Å"}, "shortest_distances_of_other_pairs_Å": {"Au–Au": 3.56}, "lowest_mixture_of_other_formulas": [{"formula": "Sc2Au", "space_group": "Pnma", "share_of_atoms": 0.375, "formation_energy_eV_per_atom": -0.715, "structure_is_from": "the Materials Project"}, {"formula": "ScAuAl", "space_group": "P-62c", "share_of_atoms": 0.375, "formation_energy_eV_per_atom": -0.824, "structure_is_from": "the Materials Project"}, {"formula": "ScAu", "space_group": "Cmcm", "share_of_atoms": 0.25, "formation_energy_eV_per_atom": -0.86, "structure_is_by_analogy": true}], "energy_above_that_mixture_meV_per_atom": 25}, "structure": {"cell": {"a": 4.77, "c": 23.688}, "sites": [["Sc", "6c", 0, 0, 0.1205], ["Sc", "6c", 0, 0, 0.3732], ["Au", "3a", 0, 0, 0], ["Au", "6c", 0, 0, 0.2379], ["Al", "3b", 0, 0, 0.5]], "relaxed_in": "r²SCAN", "before_relaxation": {"source": "a calculated one from the Alexandria database", "space_group": "R-3m", "cell": {"a": 4.795, "c": 23.805}, "sites": [["Sc", "6c", 0, 0, 0.121], ["Sc", "6c", 0, 0, 0.3735], ["Au", "3a", 0, 0, 0], ["Au", "6c", 0, 0, 0.2389], ["Al", "3b", 0, 0, 0.5]]}}, "notes_on_the_results": {"notes": ["The ScAu in the mixture lies 5 meV per atom below a measured form, which is in space group Pm-3m (COD 1510291).", "The relaxed crystal is itself among the listed phases, one from Alexandria.", "No lower state came from starting with parallel or opposed spins."]}, "run_times": {"relaxation_and_ground_state": ["The learned potential PET-MAD, first guess at the structure, which DFT may not use (8 atoms): 14 s on 4 vCPUs (AMD EPYC).", "Our DFT code, r²SCAN single point, 10 runs: from 9 s (8 atoms, 242 k-points, light settings) to 27 s (16 atoms, 121 k-points, spin-polarised, light settings) on 4 vCPUs (AMD EPYC), summing to 2.6 min.", "Our DFT code, r²SCAN single point, 2 runs (16 atoms, 128 k-points, spin-polarised, light settings): 17 to 19 s each on 16 vCPUs (AMD EPYC).", "Our DFT code, r²SCAN relaxation (8 atoms, 256 k-points, 4 steps): 15 s on 4 vCPUs (AMD EPYC).", "Our DFT code, r²SCAN single point with band energies (8 atoms, 256 k-points, bands at 154 k-points): 18 s on 4 vCPUs (AMD EPYC).", "Our DFT code, r²SCAN single point with density of states (8 atoms, 108 k-points, 864-point k-mesh for the density of states): 16 s on 4 vCPUs (AMD EPYC).", "Our DFT code, r²SCAN+SOC single point with density of states (8 atoms, 108 k-points, 864-point k-mesh for the density of states): 17 s on 16 vCPUs (AMD EPYC).", "Together these used 29 vCPU-minutes."]}}